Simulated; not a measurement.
{"formula": "C24H32Cl4N8O2Pt", "space_group": "P-1", "property": "spin–orbit splittings at the band edges", "method": {"name": "r²SCAN with spin–orbit coupling", "program": "dft", "known_error": "In our tests on 11 semiconductors with no atom heavier than tellurium, r²SCAN's split-off energies were typically 5% under the measured ones (in Carrier and Wei, arXiv:cond-mat/0403409), while its gaps are usually too narrow, and its spin splittings have had only one test against measurement (Sakano et al., arXiv:1205.3005)."}, "notes": ["The bands, and so the gap, were made self-consistent with spin–orbit coupling, with no atom moved.", "The crystal has an inversion, which with time reversal keeps every level twofold, so no band's spins are split.", "Coordinates of k are in the reciprocal axes of the conventional cell."], "caution": "The crystal's structure or ground state is in some doubt; see the notes after the results.", "values": {"r²SCAN_gap_without_the_coupling_eV": 1.98, "r²SCAN_gap_with_the_coupling_eV": 2.03, "valence_top_at": "zone-boundary point k = (0, 0.5, 0.5)", "conduction_bottom_at": "zone-boundary point k = (0.5, −0.5, 0)", "valence_spin_splitting_meV": 0, "valence_spin_splitting_coefficient_α_eV_Å": 0, "conduction_spin_splitting_meV": 0, "conduction_spin_splitting_coefficient_α_eV_Å": 0}, "structure": {"cell": {"a": 9.23, "b": 9.473, "c": 10.091, "alpha": 66.12, "beta": 67.99, "gamma": 82.48}, "sites": [["N", "2i", 0.155, 0.9501, 0.8223], ["N", "2i", 0.3025, 0.9574, 0.548], ["N", "2i", 0.435, 0.1656, 0.0209], ["N", "2i", 0.4471, 0.0569, 0.15], ["H", "2i", -0.0111, 0.5324, 0.3565], ["H", "2i", 0.0535, 0.0769, 0.3508], ["H", "2i", 0.1208, 0.7096, 0.6122], ["H", "2i", 0.1163, 0.548, 0.8981], ["H", "2i", 0.1642, 0.0341, 0.7167], ["H", "2i", 0.1587, 0.6918, 0.0494], ["H", "2i", 0.2119, 0.443, 0.0292], ["H", "2i", 0.2727, 0.5589, 0.2904], ["H", "2i", 0.3201, 0.5249, 0.8275], ["H", "2i", 0.3599, 0.6899, 0.9532], ["H", "2i", 0.3348, 0.2264, 0.0302], ["H", "2i", 0.4132, 0.707, 0.4464], ["H", "2i", 0.447, 0.3442, 0.2561], ["H", "2i", 0.4363, 0.1659, 0.7126], ["H", "2i", 0.4715, 0.1276, 0.9331], ["H", "2i", 0.4444, 0.2188, 0.52], ["Pt", "1a", 0, 0, 0], ["C", "2i", 0.0037, 0.3027, 0.3587], ["C", "2i", 0.0647, 0.4379, 0.3423], ["C", "2i", 0.1012, 0.1823, 0.3381], ["C", "2i", 0.2231, 0.5428, 0.9221], ["C", "2i", 0.2245, 0.4528, 0.3051], ["C", "2i", 0.2356, 0.8312, 0.813], ["C", "2i", 0.2461, 0.6879, 0.9432], ["C", "2i", 0.2617, 0.1965, 0.3013], ["C", "2i", 0.3225, 0.333, 0.2842], ["C", "2i", 0.3678, 0.0675, 0.2825], ["C", "2i", 0.3848, 0.9426, 0.4187], ["C", "2i", 0.4862, 0.8089, 0.4063], ["O", "2i", 0.3218, 0.8255, 0.6747], ["Cl", "2i", 0.1365, 0.234, 0.8909], ["Cl", "2i", 0.1434, 0.8941, 0.1646]], "relaxed_in": "r²SCAN+rVV10", "starting_structure": "a measured one from the Crystallography Open Database"}, "ground_state": {"method": "r²SCAN+rVV10", "program": "dft", "energy_above_hull_meV_per_atom": 295, "magnetic_order": "none"}, "notes_on_the_results": {"notes": ["Without the coupling, neither edge is a threefold level that lies clear of the other bands, so no split-off energy is given.", "The remaining notes are on the crystal's structure and ground state.", "In our tests on crystals of molecules, so narrow a gap in r²SCAN+rVV10 was typically 25 to 40% narrower than HSE06's."]}, "run_times": {"this_property": ["r²SCAN single point, 2 runs (71 atoms): 10 s (18 k-points) and 52 s (60 k-points) on 16 vCPUs.", "r²SCAN single point with band energies, 2 runs (71 atoms, 18 k-points): 16 s (bands at 55 k-points) and 23 s (bands at 69 k-points) on 16 vCPUs (AMD EPYC).", "r²SCAN+SOC single point with band energies (71 atoms, 18 k-points, with a search for the band edges over many further k-points): 32 s on 16 vCPUs (AMD EPYC).", "Together these used 35 vCPU-minutes."]}}